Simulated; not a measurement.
{"formula": "Ni5PdCu6", "space_group": "Immm", "property": "magnetic ground state among collinear orders", "method": {"name": "r²SCAN", "program": "dft", "known_error": "On metals of V to Ni other than oxides and halides in our tests, it told rightly whether a magnet has a net moment or is an antiferromagnet in 82 of 96, made strong magnets' net moments 14% too large on average, and gave moments to 13 of 22 that have no magnetic order. Its competing phases and elements may have used any of our builds. Put on one zero, their energies agreed within 0.13 meV per atom in nine of ten, but about one magnetic run in fifty ended in another state."}, "notes": ["The moments are spins alone, and a site's is that within a sphere whose radius is about 0.4 of its atom's shortest bond.", "A label such as Ni2 counts that element's sites, in the structure's order.", "Plain r²SCAN's moments in the antiferromagnetic metals that we tested were about right where the measured ones are large, but 1 to 2 μB too high where those are about 2 μB or less. Plain r²SCAN also gives moments, small or large, to many metals that have no magnetic order."], "caution": "Some of these results are doubtful; see the notes after them.", "values": {"magnetic_order": "antiferromagnetic", "kind_of_order_is_decided_in_this_method": false, "net_moment_μB_per_formula_unit": 0.0, "site_moments_μB": {"Ni2": [0.49, -0.49], "Ni3": [0.44, -0.44]}, "list_of_orders": [{"order": "the ground state's order (spins opposed in none of the Ni2–Ni2 pairs at 3.54 Å, all of the Ni2–Ni3 pairs at 3.58 Å, all of the Ni3–Ni3 pairs at 3.60 Å and all of the Ni2–Ni2 pairs at 3.72 Å)", "energy_meV_per_magnetic_atom": -3.8}, {"order": "parallel spins", "energy_meV_per_magnetic_atom": 0}, {"order": "spins opposed in none of the Ni2–Ni2 pairs at 3.54 Å, half of the Ni2–Ni3 pairs at 3.58 Å, none of the Ni3–Ni3 pairs at 3.60 Å and all of the Ni2–Ni2 pairs at 3.72 Å", "energy_meV_per_magnetic_atom": 0.1}]}, "structure": {"cell": {"a": 3.531, "b": 7.218, "c": 10.669}, "sites": [["Ni", "2a", 0, 0, 0], ["Ni", "4i", 0, 0, 0.3261], ["Ni", "4j", 0.5, 0, 0.1681], ["Pd", "2d", 0.5, 0, 0.5], ["Cu", "4h", 0, 0.2599, 0.5], ["Cu", "8l", 0, 0.2461, 0.1683]], "relaxed_in": "r²SCAN", "starting_structure": "a calculated one from the Alexandria database"}, "ground_state": {"method": "r²SCAN", "program": "dft", "energy_above_hull_meV_per_atom": 95}, "notes_on_the_results": {"notes": ["By their coarse meshes of k-points, the list's energies can be several meV off.", "The magnetic order is undecided, since the lowest states are too close to rank with confidence. One of them has a net moment of 2.1 μB per formula unit, and the values are for another. Spins are parallel out to 3.53 Å, and opposed in all of the Ni3–Ni3 pairs at 3.59 Å and in all of the Ni2–Ni3 pairs at 3.61 Å. The spins form (011) layers 0.9 to 2.1 Å apart, two up and two down. DFT often gives a metal weak moments that the real one lacks, so this one's may not be real.", "This is the lowest state found from 27 collinear starts. The list's distances and energies, per magnetic atom, are from rougher runs with fewer k-points, on the structure relaxed from parallel spins. With the two compared states relaxed and with the full k-points, this state lies 2.0 meV per magnetic atom below parallel spins. The list leaves out further states, from +4.7 up. The atoms that count as magnetic here are 4/5 of the Ni."]}}